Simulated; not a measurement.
{"formula": "GeO", "space_group": "Pmn2_1", "property": "effective masses", "method": {"name": "r²SCAN+rVV10 without spin–orbit coupling or phonons, as the bare bands' conductivity masses, averaged over each edge's carriers at 300 K", "program": "The DFT code and BoltzTraP2 26.3.1", "known_error": "In our tests against HSE06 with spin–orbit coupling, r²SCAN's mean masses were 8% off for the electrons of 12 semiconductors and 13% off for the holes of nine, which were mostly too light."}, "notes": ["The layers lie in the ac plane.", "A carrier's mass is the harmonic mean over directions.", "The distance to the next band is the least at one k-point, among the states within 0.1 eV of the edge.", "Coordinates of k are in the reciprocal axes of the conventional cell.", "The remaining notes are on the crystal's structure and ground state.", "The gap in r²SCAN+rVV10 is typically 20 to 30% too narrow, by our tests."], "caution": "The crystal's structure or ground state is in some doubt; see the notes after the results.", "structure": {"cell": {"a": 2.962, "b": 4.49, "c": 4.608}, "sites": [["Ge", "2a", 0, 0.2353, 0], ["O", "2a", 0, 0.988, 0.3402]], "relaxed_in": "r²SCAN+rVV10", "starting_structure": "a calculated one from the Alexandria database"}, "values": {"electron_mass_mₑ": 0.42, "electron_masses_by_direction_mₑ": {"along a": 0.36, "along b": 0.44, "along c": 0.46}, "electron_mass_within_layers_mₑ": 0.4, "electron_density_of_states_mass_mₑ": 1.2, "effective_density_of_conduction_states_at_300_K_per_cm3": 3.4e+19, "conduction_bottom_at": "near k = (0.5, 0.15, 0.36)", "distance_to_the_next_conduction_band_eV": 0.0, "hole_mass_mₑ": 0.48, "hole_masses_by_direction_mₑ": {"along c": 0.28, "along b": 0.59, "along a": 0.94}, "hole_mass_within_layers_mₑ": 0.44, "hole_density_of_states_mass_mₑ": 0.85, "effective_density_of_valence_states_at_300_K_per_cm3": 2e+19, "valence_top_at": "near k = (0.24, 0, 0)", "distance_to_the_next_valence_band_eV": 2.72}, "ground_state": {"method": "r²SCAN+rVV10", "program": "dft", "energy_above_hull_meV_per_atom": 212, "magnetic_order": "none"}, "notes_on_the_results": {"notes": ["The remaining notes are on the crystal's structure and ground state.", "Another structure of this formula, one built by analogy with a form of PbO, in space group Pca2_1, lies 42 meV per atom below the crystal."]}, "run_times": {"this_property": ["r²SCAN+rVV10 single point with band energies, 6 runs (4 atoms, 144 k-points): from 6 s (bands at 2 k-points) to 9 s (bands at 279 k-points) on 4 vCPUs (AMD EPYC), summing to 45 s.", "BoltzTraP2, band interpolation and Boltzmann transport (4 atoms, 3 bands, 639 irreducible k-points): 11 s on 4 vCPUs (AMD EPYC).", "Together these used 3.7 vCPU-minutes."]}}